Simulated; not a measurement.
{"formula": "Sr6MgAl2", "space_group": "Immm", "property": "magnetic ground state among collinear orders", "method": {"name": "r²SCAN", "program": "dft", "known_error": "On metals with no moment on V to Ni or in an f shell in our tests, it told rightly whether a magnet has a net moment or is an antiferromagnet in 4 of 7, gave moments to 7 of 18 that have no magnetic order, and made weak magnets' moments several times too large. Its competing phases and elements may have used any of our builds. Put on one zero, their energies agreed within 0.13 meV per atom in nine of ten, but about one magnetic run in fifty ended in another state."}, "notes": ["The moments are spins alone, and a site's is that within a sphere whose radius is about 0.4 of its atom's shortest bond.", "A label such as Mg1 counts that element's sites, in the structure's order."], "caution": "Some of these results are doubtful; see the notes after them.", "values": {"magnetic_order": "ferromagnetic", "kind_of_order_is_decided_in_this_method": true, "net_moment_μB_per_formula_unit": 0.8, "magnetisation_T": 0.025, "site_moments_μB": {"Mg1": 0.07, "Mg2": 0.26, "Al1": 0.09, "Al2": 0.05}, "spin_polarisation_at_fermi_level_percent": -35, "list_of_orders": [{"order": "parallel spins", "energy_meV_per_magnetic_atom": 0}, {"order": "spins opposed in 1/4 of the Mg2–Mg2 pairs at 9.92 Å", "energy_meV_per_magnetic_atom": 60}, {"order": "spins opposed in all of the Mg2–Mg2 pairs at 9.92 Å", "energy_meV_per_magnetic_atom": 234}, {"order": "no moments", "energy_meV_per_magnetic_atom": 293}]}, "structure": {"cell": {"a": 10.879, "b": 11.141, "c": 12.302}, "sites": [["Sr", "8l", 0, 0.306, 0.3212], ["Sr", "8m", 0.2029, 0, 0.2401], ["Sr", "8n", 0.1874, 0.2802, 0], ["Mg", "2a", 0, 0, 0], ["Mg", "2c", 0.5, 0.5, 0], ["Al", "4e", 0.3693, 0, 0], ["Al", "4j", 0.5, 0, 0.3934]], "relaxed_in": "r²SCAN", "starting_structure": "a calculated one from the Alexandria database"}, "ground_state": {"method": "r²SCAN", "program": "dft", "energy_above_hull_meV_per_atom": 45}, "notes_on_the_results": {"notes": ["By their coarse meshes of k-points, the list's energies can be several meV off.", "The polarisation is averaged over about 0.1 eV, and is negative since it favours the minority spin.", "DFT often gives a metal weak moments that the real one lacks, so this one's may not be real.", "This is the lowest state found from five collinear starts. The list's distances and energies, per magnetic atom, are from rougher runs with fewer k-points, on the structure relaxed from parallel spins. With the two compared states relaxed and with the full k-points, the best other state lies 17.4 meV per magnetic atom higher. Most of the moment lies outside the spheres of the atoms that count as magnetic, so these energies aren't couplings between those atoms' spins. The best other state turns over less often than the simplest orders do, as with two layers up and two down, or unevenly, as with one spin in four. Against parallel spins, the lowest of the simplest lies at +234 meV per magnetic atom in the rougher runs. The atoms that count as magnetic here are half of the Mg."]}}